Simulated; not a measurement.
{"formula": "BaMg2Ti2O7", "space_group": "Imm2", "property": "surface energy and band edges", "of": {"face": "(0 1 0)", "terminations": ["BaO, with TiO2 at 1.98 Å beneath it as cut", "TiO2, with O at 1.90 Å beneath it as cut"]}, "method": {"name": "r²SCAN on a slab, with HSE06 for the band edges that are marked so", "program": "dft", "known_error": "In our tests on ten faces, ionisation energies were on average 0.4 eV off in HSE06 and 0.8 in r²SCAN, and up to 1.1 and 1.7 too low (MgO), and seven faces' affinities 0.3 and 0.4 eV off on average, and up to 0.9 and 1.2; the surface energy is untested."}, "notes": ["The band edges are the crystal's own, and leave out the face's states in the gap, which either side may hold.", "The cut breaks 24.2 Ba–O (2.81 to 2.97 Å) and 6.0 Ti–O (1.94 Å) bonds per nm², for the two new faces together.", "The slab's two sides differ, so its energy and stress are their means, and any pair of numbers is in the order of the terminations.", "The slab is bare and stoichiometric. A learned potential (PET-OMat) chose its cut and starting positions, from which r²SCAN relaxed it, with its middle held. A reconstruction may have been missed.", "The remaining notes are on the crystal's structure and ground state.", "The gap in r²SCAN is typically 20 to 30% too narrow, by our tests."], "values": {"mean_surface_energy_J_per_m2": 1.29, "ionisation_energy_eV": [3.38, 5.87], "electron_affinity_eV": [0.7, 3.18], "ionisation_energy_hse06_eV": [4.07, 6.51], "electron_affinity_hse06_eV": [0.23, 2.68], "filled_surface_states_above_valence_top_eV": 0.94, "mean_tensile_surface_stress_averaged_over_directions_N_per_m": 1.9, "outer_atoms_move_out_from_slab_middle_A": [{"Ba": -0.19, "O": -0.04}, {"O": -0.02, "Ti": -0.08}]}, "structure": {"cell": {"a": 3.991, "b": 16.661, "c": 4.143}, "sites": [["Ba", "2a", 0, 0, 0], ["Mg", "4d", 0, 0.25, 0.4732], ["Ti", "4d", 0, 0.3839, 0.0185], ["O", "2b", 0, 0.5, 0.9703], ["O", "4d", 0, 0.1206, 0.473], ["O", "4d", 0, 0.2671, 0.9686], ["O", "4d", 0, 0.3793, 0.4537]], "relaxed_in": "r²SCAN", "starting_structure": "a calculated one from the Alexandria database", "slab": {"atoms": 36, "thickness_A": 25.0, "surface_cell": {"a": 3.99, "b": 4.14, "gamma": 90.0}}}, "ground_state": {"method": "r²SCAN", "program": "dft", "energy_above_hull_meV_per_atom": 28, "magnetic_order": "none"}, "notes_on_the_results": {"notes": ["Another cut of this face gives 1.22 J/m², as the mean of its two sides.", "Another cut of this face gives 1.41 J/m²."]}, "run_times": {"this_property": ["The learned potential PET-OMat, first guess at the structure, which DFT may not use (12 atoms): 13 s on 4 vCPUs (AMD EPYC).", "The learned potential PET-OMat, screening and relaxations of candidate slabs, 4 runs (at most 128 atoms): from 79 s (1 face) to 9.5 min (14 faces) on 16 vCPUs, summing to 14 min.", "r²SCAN relaxation in a fixed cell, 12 runs (cell with vacuum): from 10 s (24 atoms, 20 k-points, 6 steps) to 66 s (72 atoms, 4 k-points, 6 steps) on 16 vCPUs, summing to 6.0 min.", "r²SCAN single point, 17 runs (cell with vacuum): from 11 s (36 atoms, 30 k-points) to 2.9 min (120 atoms, 9 k-points) on 16 vCPUs, summing to 14 min.", "r²SCAN single point, 11 runs: from 9 s (24 atoms, 12 k-points, cell with vacuum) to 66 s (48 atoms, 8 k-points, cell with vacuum) on 4 vCPUs, summing to 6.3 min.", "r²SCAN single point with band energies, 6 runs (cell with vacuum): from 30 s (36 atoms, 30 k-points, bands at 39 k-points) to 6.6 min (120 atoms, 9 k-points, bands at 20 k-points) on 16 vCPUs, summing to 17 min.", "r²SCAN single point with band energies (12 atoms, 64 k-points, bands at 1 k-point): 12 s on 4 vCPUs (Intel Xeon).", "HSE06 single point with band energies (12 atoms, 64 k-points, bands at 2 k-points): 11 s on 16 vCPUs (AMD EPYC).", "HSE06 single point, 6 runs (cell with vacuum): from 16 s (24 atoms, 12 k-points) to 3.5 min (72 atoms, 4 k-points) on 16 vCPUs, summing to 8.6 min.", "Together these used 16 vCPU-hours.", "These runs were for 7 cuts of its faces together."]}}